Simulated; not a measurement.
{"formula": "GaV4Te4Se4", "space_group": "F-43m", "property": "relaxed structure and formation energy", "method": {"name": "r²SCAN", "program": "dft", "known_error": "On compounds other than oxides and halides in our tests, it missed measured formation enthalpies by 0.06 eV per atom and volumes by 1.6% on average. Its competing phases and elements may have used any of our builds. Put on one zero, their energies agreed within 0.13 meV per atom in nine of ten, but about one magnetic run in fifty ended in another state."}, "notes": ["A learned potential took the relaxation's first steps, and DFT finished it. No distortion of lower symmetry was looked for, except any that an order of spins or orbitals brings, so the crystal may be unstable against one.", "The values with spin–orbit coupling rest on a further run, with no atom moved and the spins started along c. All the others leave it out.", "The hull is built from a list of measured and predicted phases of these elements, in the same method. Most of those were relaxed by a learned potential and then loosely by DFT, which in a few left the potential's cell as it was.", "In our tests the cohesive energies of 22 transition metals missed by 0.4 eV per atom on average, and a compound carries its elements' errors in proportion.", "Our list of phases has no other structure of this formula, so none was compared.", "r²SCAN can choose the wrong magnetic order, or give one to a crystal that really has none."], "caution": "Some of these results are doubtful; see the notes after them.", "structure": {"cell": {"a": 10.748}, "sites": [["Ga", "4a", 0, 0, 0], ["V", "16e", 0.4014, 0.4014, 0.4014], ["Te", "16e", 0.1373, 0.1373, 0.1373], ["Se", "16e", 0.6257, 0.6257, 0.6257]], "relaxed_in": "r²SCAN", "before_relaxation": {"source": "a calculated one, made by putting other elements into a structure from the Materials Project or the Crystallography Open Database and relaxing it with the learned potential PET-OMat", "space_group": "F-43m", "cell": {"a": 10.77}, "sites": [["Ga", "4a", 0, 0, 0], ["V", "16e", 0.4007, 0.4007, 0.4007], ["Te", "16e", 0.1387, 0.1387, 0.1387], ["Se", "16e", 0.6251, 0.6251, 0.6251]]}}, "values": {"formation_energy_eV_per_atom": -0.731, "energy_above_hull_meV_per_atom": 36, "cohesive_energy_eV_per_atom": 3.86, "band_gap_eV": 0.3, "gap_is_direct": false, "least_direct_gap_eV": 0.59, "density_g_per_cm3": 5.88, "volume_Å3_per_atom": 23.88, "magnetic_order": "ferromagnetic", "kind_of_order_is_decided_in_this_method": true, "net_moment_μB_per_formula_unit": 5.0, "formation_energy_with_spin_orbit_eV_per_atom": -0.727, "band_gap_with_spin_orbit_eV": 0.3, "dimensions_of_bonding": 3, "is_polar": false, "nearest_neighbours_Å": {"V–Se": 2.45, "Ga–Te": 2.56}, "neighbours": {"Ga": "4 Te at 2.56 Å [GaTe₄ tetrahedron]", "V": "3 Se at 2.45 Å, 3 Te at 2.90 Å and 3 V at 3.00 Å [VSe₃Te₃ octahedron, angles 72 to 103°]", "Te": "1 Ga at 2.56 Å and 3 V at 2.90 Å", "Se": "3 V at 2.45 Å"}, "lowest_mixture_of_other_formulas": [{"formula": "V3Se4", "space_group": "C2/m", "share_of_atoms": 0.538, "formation_energy_eV_per_atom": -1.047, "structure_is_from": "the Materials Project"}, {"formula": "VTe2", "space_group": "Pa-3", "share_of_atoms": 0.231, "formation_energy_eV_per_atom": -0.54, "structure_is_by_analogy": true}, {"formula": "Ga2Te5", "space_group": "I4/m", "share_of_atoms": 0.135, "formation_energy_eV_per_atom": -0.298, "structure_is_from": "the Materials Project"}, {"formula": "Ga2Te3", "space_group": "Cc", "share_of_atoms": 0.096, "formation_energy_eV_per_atom": -0.403, "structure_is_from": "the Materials Project"}], "energy_above_that_mixture_meV_per_atom": 36}, "notes_on_the_results": {"notes": ["Through its 4 Te, Ga shares corners with 12 V. Through its 3 Te and 3 Se, V shares edges with 6 V, and corners with 3 Ga.", "The formation energy is relative to α-Ga, bcc V, trigonal Te and trigonal Se.", "The band gap is indirect, from W to Γ. Both edges of the gap belong to the minority spin. The least direct gap within one spin lies at W.", "Without a U, the gap in r²SCAN of a compound with moments on an open d shell can be several times too narrow."]}, "run_times": {"relaxation_and_ground_state": ["The learned potential PET-OMat, first guess at the structure, which DFT may not use (13 atoms): 9 s on 4 vCPUs (Intel Xeon).", "r²SCAN single point, 9 runs: from 9 s (13 atoms, 3×3×3 k-mesh, spin-polarised) to 48 s (26 atoms, 64 k-points, spin-polarised) on 4 vCPUs, summing to 3.9 min.", "r²SCAN single point (26 atoms, 32 k-points, spin-polarised, light settings): 12 s on 16 vCPUs (Intel Xeon 6975P-C).", "r²SCAN relaxation (13 atoms, 4×4×4 k-mesh, spin-polarised, 5 steps): 42 s on 4 vCPUs (Intel Xeon 6975P-C).", "r²SCAN single point with band energies, 3 runs (13 atoms, spin-polarised): from 18 s (4×4×4 k-mesh, bands at 12 k-points) to 64 s (128 k-points, bands at 16 k-points) on 4 vCPUs, summing to 2.0 min.", "r²SCAN+SOC single point with band energies (13 atoms, 4×4×4 k-mesh, bands at 12 k-points): 49 s on 4 vCPUs (Intel Xeon 6975P-C).", "Together these used 33 vCPU-minutes."]}}